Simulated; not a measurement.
{"material": "amorphous SiO₂/largely crystalline HfO₂ with an oxide layer of 75% Dy and 25% B", "family": "dipole layers between amorphous silica and largely crystalline hafnia", "design": {"dopant": "Dy", "codopant": "B", "share": 25}, "added_cations_1e14_per_cm2": {"B": 1.81, "Dy": 5.44}, "method": "Learned potentials made this structure. NEP89 quenched the two films, and PET-MAD relaxed them, and then, with every mass set to 25 u, melted the middle of the stack at 5000 K, held it at 3200 K for 4.5 ps, cooled it to 1400 K in 9 ps and then to 100 K, and relaxed it. r²SCAN in our DFT code at 500 eV (PAW, Γ point, dipole correction) then relaxed it for up to 12 steps, towards 0.12 eV/Å. Atoms tagged 0 stayed where the potentials put them, and those tagged 2 moved as one body. The undoped stacks' and crystalline oxides' values were calculated beforehand in our DFT code, with the same PAW files. A threshold shift is the vacuum step of a blank, which is the same stack with a layer of HfO₂, less this stack's. The learned potential is poor for open 4f shells, so it melted Y in place of Dy, and only the DFT relaxation tells the two apart. There Dy is trivalent, with its 4f electrons held in the core, so their levels are left out of the gap.", "check_against_measurements": "This method missed its check: for six elements, differences between mean shifts were 0.32 V off, where 0.25 was allowed and predicting no change gives 0.44. That supports a large change's direction, and not its size. The other quantities are unchecked. No measured shift was compared for B. Measured with Dy alone, in other stacks: about −0.25 V from a 1 nm cap, of which an unknown share reached the interface (Van Elshocht et al., Journal of Vacuum Science and Technology B 27, 209, 2009).", "limits": "There is no silicon channel, gate metal or fixed charge, and the layer was put at the interface by hand. The potentials have no explicit long-range electrostatics. PET-MAD's energies favour large dipoles more than r²SCAN's do, so it probably exaggerates differences between layers. The slab's free faces can set its gap. The melt's height is fixed by an assumed volume for each oxide, which the added thickness mostly repeats.", "note": "This is one small glass. Its step scatters from glass to glass by 0.6 to 1.2 V, depending on the layer, so only the mean of many is a prediction. A state's shares are as our DFT code divides it among the atoms, and another division would give other shares.", "caution": "Some of these results are doubtful; see the notes after them.", "zero_of_the_shifts": "The blank only adds HfO₂ to HfO₂, which should shift nothing, yet its vacuum step lies 0.26 ± 0.05 V from that of the stack with no layer, for an unknown cause. So the zero of these shifts is unsure by about that much, and those from the blank were mostly more negative than the measured ones. This layer's mean shift is negative from the blank and positive from the stack with no layer, so the calculation doesn't show which way it moves a threshold.", "threshold_shift_of_all_cells_V": {"mean": -0.259, "standard_error": 0.069, "cells": 128, "mean_from_the_stack_with_no_layer": 0.006}, "r2SCAN": {"vacuum_step_hafnia_less_silica_eV": -1.372, "slab_gap_eV": 4.015, "highest_filled_state_shares": {"O": 0.95, "Si": 0.04, "Hf": 0.0, "Dy": 0.01, "B": 0.0}, "lowest_empty_state_shares": {"O": 0.4, "Si": 0.0, "Hf": 0.6, "Dy": 0.0, "B": 0.0}, "threshold_shift_V": -0.246, "largest_force_left_eV_per_angstrom": 0.08, "dopants": {"B": {"effective_coordination_number": 2.92, "oxygen_bond_angstrom": 1.366, "share_of_its_oxygens_on_Si": 0.17, "share_of_its_oxygens_on_Hf": 0.5}, "Dy": {"effective_coordination_number": 5.55, "oxygen_bond_angstrom": 2.291, "share_of_its_oxygens_on_Si": 0.48, "share_of_its_oxygens_on_Hf": 0.52}}, "Si_O_Si_bridges": 41, "oxygens_on_one_Si": 14, "O_O_bonds": 0}, "structure_from_the_learned_potentials": {"cell_angstrom": [10.5, 10.5, 30.0], "elements": "O O O O O O Si Si O Si Si O Si Si O O O Si O O O O O Si O Si O O O O O O Si O O Si Si Si O Si O O O O Si O O O Si O O Si Si Si O Si O O O Si O Si O O O Si O O O Si O O O Hf O Hf O O Hf O O O O O Hf Hf O O O O O O Hf O Hf O O O O Hf O O O O O O Hf Hf Hf Hf O O Hf O O O Hf Hf O O O Hf O O O Hf Hf Hf O Hf O O O Hf Hf O O Hf O O O O O Hf Dy O O O Dy O Dy O Dy Dy B O O B O Dy O O O O", "tags": "01001011010111000000111110000110010111011001010100001110001000111111111121122112221212221211211211112221111212112222212221212222212112111211211111111111111111111111", "positions_angstrom": [[6.141, 8.973, 7.789], [8.533, 5.48, 12.791], [9.391, 1.949, 9.549], [10.166, 5.298, 6.743], [0.987, 7.861, 10.378], [6.963, 2.756, 8.902], [8.351, 3.196, 9.671], [2.218, 8.678, 13.418], [1.742, 6.793, 5.971], [4.984, 8.555, 10.581], [8.683, 5.002, 7.349], [8.859, 0.267, 11.684], [8.863, 3.928, 12.627], [5.992, 7.198, 16.576], [5.403, 3.307, 6.944], [3.148, 7.397, 8.148], [1.824, 9.548, 8.472], [3.17, 6.574, 6.743], [3.683, 3.306, 8.922], [4.172, 9.455, 9.538], [6.328, 7.922, 9.904], [10.454, 3.607, 12.789], [9.053, 7.551, 11.504], [3.51, 3.105, 10.594], [4.433, 6.956, 10.832], [0.199, 6.823, 6.493], [8.494, 9.266, 7.065], [4.538, 7.1, 6.015], [6.724, 8.22, 5.494], [3.542, 1.468, 10.881], [2.27, 4.995, 13.341], [7.877, 6.436, 7.128], [0.592, 8.653, 9.059], [2.022, 3.621, 11.047], [10.077, 9.801, 9.542], [9.032, 0.397, 10.075], [0.163, 7.261, 11.635], [8.362, 8.231, 15.202], [7.638, 0.006, 9.303], [7.757, 6.667, 12.038], [6.674, 8.147, 15.409], [3.407, 5.007, 6.995], [8.854, 4.558, 8.923], [0.487, 5.698, 11.502], [5.357, 8.448, 6.432], [8.03, 3.263, 13.82], [4.016, 9.436, 6.774], [5.968, 7.917, 17.994], [8.147, 7.855, 6.283], [7.968, 3.675, 6.664], [6.979, 1.038, 6.956], [7.304, 10.127, 7.777], [3.725, 0.402, 12.072], [5.798, 6.35, 9.997], [8.636, 9.2, 13.961], [4.506, 4.257, 7.91], [0.11, 7.644, 7.895], [5.345, 5.358, 8.824], [6.552, 7.443, 12.775], [3.329, 9.028, 8.223], [9.567, 7.525, 5.515], [6.842, 2.643, 7.292], [8.178, 3.364, 11.259], [9.586, 1.137, 14.145], [4.929, 9.68, 11.751], [8.592, 0.232, 13.319], [4.594, 3.855, 11.556], [3.596, 7.821, 13.37], [6.957, 5.728, 10.895], [1.244, 4.46, 12.221], [0.864, 7.919, 12.948], [4.4, 1.008, 13.383], [10.41, 3.527, 24.504], [3.255, 9.271, 19.105], [10.47, 5.49, 20.72], [10.408, 10.217, 22.979], [5.159, 9.099, 22.692], [10.062, 4.258, 16.68], [5.274, 6.148, 20.288], [5.158, 6.377, 22.492], [5.159, 3.848, 22.682], [6.906, 3.528, 24.502], [1.509, 2.81, 18.837], [8.658, 9.102, 22.686], [5.257, 1.158, 20.412], [6.908, 4.966, 22.972], [10.411, 6.333, 24.444], [10.406, 1.084, 24.456], [2.788, 8.504, 17.193], [1.657, 9.098, 22.687], [6.716, 7.608, 20.472], [3.417, 5.089, 20.792], [1.658, 7.625, 24.076], [1.755, 0.09, 18.706], [3.275, 3.928, 18.906], [8.659, 3.852, 22.69], [8.929, 8.126, 19.368], [8.832, 5.386, 18.722], [9.005, 2.395, 18.367], [9.21, 6.053, 16.76], [5.166, 1.126, 22.495], [8.658, 6.38, 22.49], [3.405, 8.773, 24.506], [6.809, 2.328, 20.218], [5.095, 4.932, 18.686], [8.735, 8.522, 16.749], [5.449, 4.415, 16.409], [1.658, 2.378, 24.081], [8.521, 6.45, 20.39], [5.158, 7.626, 24.079], [3.449, 4.114, 16.892], [8.948, 6.769, 14.926], [10.41, 4.964, 22.973], [3.409, 6.331, 24.448], [1.663, 6.375, 22.49], [10.407, 8.775, 24.503], [3.408, 10.212, 22.978], [7.092, 9.096, 19.193], [6.908, 6.334, 24.447], [6.909, 8.776, 24.505], [8.659, 1.132, 22.495], [1.527, 1.274, 20.293], [1.66, 3.845, 22.686], [9.829, 0.708, 16.881], [3.41, 3.525, 24.503], [3.409, 4.963, 22.973], [8.658, 7.63, 24.074], [5.16, 2.38, 24.077], [3.411, 1.083, 24.447], [8.594, 1.471, 20.449], [1.654, 1.125, 22.498], [3.743, 7.518, 20.033], [0.413, 7.014, 17.04], [6.909, 10.218, 22.98], [10.353, 3.96, 18.96], [1.36, 8.209, 19.586], [4.264, 9.555, 15.615], [8.659, 2.379, 24.081], [7.011, 10.342, 20.878], [10.194, 2.747, 20.581], [6.913, 1.085, 24.455], [10.384, 0.169, 20.817], [3.269, 10.423, 20.864], [1.831, 6.536, 20.387], [4.258, 5.727, 12.889], [6.575, 2.832, 16.002], [7.009, 0.572, 13.587], [8.471, 0.18, 18.758], [5.934, 2.571, 13.719], [6.972, 5.86, 16.647], [5.558, 9.329, 13.887], [5.164, 10.198, 19.002], [8.955, 2.499, 15.66], [2.36, 6.205, 16.59], [3.078, 9.077, 15.931], [2.418, 10.012, 12.465], [1.995, 8.95, 15.036], [9.136, 1.083, 17.934], [3.694, 2.323, 20.009], [0.04, 9.069, 17.973], [1.77, 5.381, 18.688], [6.973, 5.158, 20.893], [5.128, 4.484, 14.447], [4.573, 6.53, 16.174]]}, "structure_after_r2SCAN": {"cell_angstrom": [10.5, 10.5, 30.0], "elements": "O O O O O O Si Si O Si Si O Si Si O O O Si O O O O O Si O Si O O O O O O Si O O Si Si Si O Si O O O O Si O O O Si O O Si Si Si O Si O O O Si O Si O O O Si O O O Si O O O Hf O Hf O O Hf O O O O O Hf Hf O O O O O O Hf O Hf O O O O Hf O O O O O O Hf Hf Hf Hf O O Hf O O O Hf Hf O O O Hf O O O Hf Hf Hf O Hf O O O Hf Hf O O Hf O O O O O Hf Dy O O O Dy O Dy O Dy Dy B O O B O Dy O O O O", "tags": "01001011010111000000111110000110010111011001010100001110001000111111111121122112221212221211211211112221111212112222212221212222212112111211211111111111111111111111", "positions_angstrom": [[6.141, 8.973, 7.789], [8.562, 5.379, 12.827], [9.391, 1.949, 9.549], [10.166, 5.298, 6.743], [1.024, 7.844, 10.357], [6.963, 2.756, 8.902], [8.356, 3.196, 9.676], [2.369, 8.674, 13.41], [1.742, 6.793, 5.971], [5.038, 8.535, 10.532], [8.683, 5.002, 7.349], [8.877, 0.178, 11.659], [8.999, 3.856, 12.648], [6.238, 6.94, 16.449], [5.403, 3.307, 6.944], [3.148, 7.397, 8.148], [1.824, 9.548, 8.472], [3.17, 6.574, 6.743], [3.683, 3.306, 8.922], [4.172, 9.455, 9.538], [6.371, 7.883, 9.856], [10.597, 3.619, 12.856], [9.158, 7.446, 11.532], [3.602, 3.135, 10.599], [4.494, 6.949, 10.847], [0.199, 6.823, 6.493], [8.494, 9.266, 7.065], [4.538, 7.1, 6.015], [6.724, 8.22, 5.494], [3.757, 1.513, 10.95], [2.447, 4.965, 13.516], [7.877, 6.436, 7.128], [0.592, 8.653, 9.059], [2.138, 3.58, 11.179], [10.077, 9.801, 9.542], [9.038, 0.392, 10.063], [0.283, 7.251, 11.663], [8.593, 8.086, 15.226], [7.638, 0.006, 9.303], [7.848, 6.571, 12.027], [6.909, 7.96, 15.345], [3.407, 5.007, 6.995], [8.854, 4.558, 8.923], [0.703, 5.709, 11.622], [5.357, 8.448, 6.432], [8.287, 3.085, 13.847], [4.016, 9.436, 6.774], [6.159, 7.6, 17.9], [8.147, 7.855, 6.283], [7.968, 3.675, 6.664], [6.979, 1.038, 6.956], [7.304, 10.127, 7.777], [3.917, 0.374, 12.081], [5.837, 6.316, 10.006], [8.909, 9.043, 13.98], [4.506, 4.257, 7.91], [0.11, 7.644, 7.895], [5.345, 5.358, 8.824], [6.63, 7.321, 12.772], [3.329, 9.028, 8.223], [9.567, 7.525, 5.515], [6.842, 2.643, 7.292], [8.262, 3.336, 11.281], [9.902, 0.949, 13.984], [5.098, 9.651, 11.712], [8.805, 0.048, 13.301], [4.672, 4.02, 11.426], [3.726, 7.779, 13.363], [7.044, 5.695, 10.848], [1.418, 4.457, 12.355], [0.985, 7.976, 12.935], [4.617, 0.875, 13.422], [10.927, 3.131, 24.3], [3.849, 8.878, 18.856], [10.957, 5.114, 20.531], [10.925, 9.821, 22.774], [5.676, 8.703, 22.487], [10.513, 4.005, 16.402], [5.771, 5.806, 20.081], [5.675, 5.981, 22.288], [5.676, 3.452, 22.478], [7.423, 3.132, 24.297], [1.984, 2.447, 18.7], [9.175, 8.706, 22.482], [5.791, 0.794, 20.204], [7.425, 4.57, 22.768], [10.928, 5.937, 24.24], [10.923, 0.688, 24.251], [3.018, 8.08, 17.039], [2.174, 8.702, 22.483], [7.225, 7.238, 20.171], [3.897, 4.715, 20.586], [2.174, 7.229, 23.872], [2.336, -0.278, 18.488], [3.713, 3.578, 18.754], [9.176, 3.456, 22.486], [9.472, 7.775, 19.238], [9.275, 5.006, 18.545], [9.534, 2.066, 18.119], [9.55, 5.712, 16.612], [5.683, 0.73, 22.29], [9.175, 5.984, 22.285], [3.922, 8.377, 24.302], [7.341, 1.966, 20.058], [5.539, 4.577, 18.486], [8.874, 8.368, 16.814], [5.787, 4.168, 16.32], [2.175, 1.982, 23.876], [9.011, 6.096, 20.208], [5.675, 7.23, 23.874], [3.807, 3.796, 16.735], [9.256, 6.673, 14.903], [10.928, 4.568, 22.768], [3.926, 5.935, 24.244], [2.18, 5.979, 22.286], [10.924, 8.379, 24.299], [3.925, 9.816, 22.774], [7.639, 8.729, 18.876], [7.425, 5.938, 24.243], [7.426, 8.38, 24.3], [9.176, 0.736, 22.291], [2.091, 0.856, 20.083], [2.177, 3.449, 22.482], [10.332, 0.355, 16.658], [3.927, 3.129, 24.299], [3.926, 4.567, 22.769], [9.174, 7.234, 23.87], [5.677, 1.984, 23.873], [3.928, 0.687, 24.243], [9.109, 1.098, 20.268], [2.171, 0.729, 22.293], [4.215, 7.161, 19.89], [0.712, 6.708, 16.886], [7.426, 9.822, 22.775], [10.841, 3.624, 18.834], [1.85, 7.882, 19.454], [4.495, 9.343, 15.665], [9.176, 1.983, 23.877], [7.535, 9.94, 20.64], [10.646, 2.42, 20.412], [7.43, 0.689, 24.251], [10.926, -0.2, 20.607], [3.81, 10.02, 20.639], [2.319, 6.2, 20.192], [4.506, 5.666, 12.929], [6.85, 2.556, 15.955], [7.248, 0.36, 13.705], [9.045, -0.154, 18.586], [6.222, 2.342, 13.777], [7.284, 5.65, 16.519], [5.71, 9.188, 13.88], [5.697, 9.914, 18.754], [9.362, 2.224, 15.568], [2.601, 5.741, 16.304], [3.287, 8.847, 15.887], [2.597, 9.994, 12.442], [2.185, 8.972, 15.021], [9.67, 0.739, 17.726], [4.215, 1.96, 19.808], [0.561, 8.731, 17.841], [2.184, 5.036, 18.492], [7.452, 4.805, 20.695], [5.432, 4.28, 14.346], [4.835, 6.262, 16.0]]}, "notes_on_the_results": {"known_limit": "Where our DFT code holds a lanthanide's 4f shell in the core, it uses pslibrary's PAW files with an added f projector. That projector was set by agreement with VASP, so a repeat in VASP isn't wholly independent. "}, "run_times": ["melt and quench of 2 cells with the learned potential PET-MAD, 64 runs (164 atoms): 3,274 to 5,510 s each on 4 vCPUs (AMD EPYC).", "r²SCAN relaxation in our DFT code, 128 runs (164 atoms): 138 to 979 s each on 16 vCPUs (AMD EPYC, Intel Xeon).", "HSE06 single point in our DFT code, 4 runs (164 atoms): 504 to 807 s each on 16 vCPUs (AMD EPYC)."]}